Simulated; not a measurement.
{"formula": "Sr3Au3In8", "space_group": "Immm", "property": "orbital make-up of the electronic states", "method": {"name": "r²SCAN, with Löwdin's projections of the states", "program": "our DFT code", "known_error": "In our tests on 61 crystals, our DFT code and VASP agreed within 0.05 eV on a centre and 1 point on a share nine times in ten, but another choice of orbitals often changes a share by 10 to 60% of itself, and typically moves a centre by 0.1 eV, or by 0.3 for an early metal's d and 0.7 for a metal's p."}, "notes": ["Our DFT code projects the states on free atoms' orbitals, made orthogonal by Löwdin's method, and our own script averages over energy, so counts and shares are approximate.", "A shell's centre is the mean energy of the middle 80% of its filled states, over all its element's atoms, and its marks are the means around their 10% and 90% points. Its count includes its share of the bonds, so a formally empty shell has one too.", "Energies are from the Fermi level, and states are counted down to −12 eV, or −17 for In 5s and In 5p. A shell may have gaps between its marks, so its centre is a mean and needn't be a level. Weight in a distant band can pull a mark far out, and the centre too.", "Densities of states are of both spins, and are converged to about 5%, except beside narrow peaks and in dips. Those at the Fermi level are averaged over about 0.1 eV, so beside a steep edge they take in its tail.", "The rest of the states lies in shells that aren't named, such as most elements' outer s, or in no orbital, as between the atoms. Most metals' empty p shells aren't projected on, so their neighbours' counts and shares take in part of that weight.", "The empty d shell of Sr is projected on for the shares, and not for the counts.", "The d shell of Sr is wide enough to take in part of the neighbours' states, so its weight at the Fermi level can be too high.", "These states are calculated without spin–orbit coupling, which would split Au 5d and In 5p."], "values": {"filled_shells": {"Au 5d": {"electrons_per_atom": 9.7, "centre_eV": -4.93, "lower_mark_eV": -5.9, "upper_mark_eV": -4.0}, "In 5s": {"electrons_per_atom": 1.2, "centre_eV": -5.8, "lower_mark_eV": -8.5, "upper_mark_eV": -1.8}, "In 5p": {"electrons_per_atom": 2.4, "centre_eV": -2.9, "lower_mark_eV": -6.9, "upper_mark_eV": -0.6}}, "states_at_the_fermi_level_per_eV_per_atom": 0.36, "mean_states_per_eV_per_atom_in_ranges_from_the_fermi_level": {"−1.5 to 0 eV": 0.42, "−0.3 to 0 eV": 0.36, "0 to 0.3 eV": 0.36, "0 to 1.5 eV": 0.37}, "shares_at_the_fermi_level_percent": {"In 5p": 47, "Sr 4d": 27, "In 5s": 11, "Au 5d": 4, "the rest": 11}, "states_at_the_fermi_level_per_eV_per_atom_of_its_element": {"Sr 4d": 0.44, "Au 5d": 0.072, "In 5s": 0.067, "In 5p": 0.3}}, "structure": {"cell": {"a": 4.759, "b": 11.383, "c": 13.553}, "sites": [["Sr", "2a", 0, 0, 0], ["Sr", "4i", 0, 0, 0.3344], ["Au", "2d", 0.5, 0, 0.5], ["Au", "4h", 0, 0.2435, 0.5], ["In", "8l", 0, 0.2851, 0.1191], ["In", "8l", 0, 0.3713, 0.3263]], "relaxed_in": "r²SCAN", "starting_structure": "a calculated one from the Alexandria database"}, "ground_state": {"method": "r²SCAN", "program": "our DFT code", "energy_above_hull_meV_per_atom": 60, "magnetic_order": "none"}, "notes_on_the_results": {"notes": ["Within 1.5 eV of the Fermi level the density of states, per eV and atom and averaged over about 0.1 eV, is highest (0.56) at −1.30 eV. Within 1.5 eV of the Fermi level it is lowest (0.33) at +0.85 eV.", "The remaining notes are on the crystal's structure and ground state.", "Another structure of this formula, one from Alexandria in space group C2/m, lies 7 meV per atom below the crystal."]}, "run_times": {"this_property": ["Our DFT code, r²SCAN single point with density of states, 2 runs (14 atoms, 8×8×8 k-mesh, 15×15×15 k-mesh for the density of states): 2.3 to 2.7 min each on 16 vCPUs (Intel Xeon).", "Of these, the runs added for the analysis of the shells (methods run: r²SCAN) used 37 vCPU-minutes.", "Of these, the runs added for the analysis of the Fermi level (methods run: r²SCAN) used 43 vCPU-minutes.", "A calculation may also rest on runs that weren't added for it."]}}